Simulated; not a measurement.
{"formula": "Y3Pt4Si4", "space_group": "Immm", "property": "optical response and colour of a metal", "method": {"name": "r²SCAN", "program": "dft", "known_error": "In our tests on 21 metals, its reflectance near 633 nm missed the measured one by 4 percentage points in the median, but by 19 to 28 in copper, TiN and AuAl₂, and in an earlier test by 38 in VN."}, "notes": ["The spectrum is that of independent particles, without local fields or spin–orbit coupling. The free electrons' damping isn't calculated, but taken as 0.1 eV. The transitions between bands are smeared by 0.1 eV, and their lifetimes, which would smooth peaks and dips, are left out.", "A reflectance is a flat surface's at normal incidence, and the colour is that of its mirror reflection in daylight. They and ε are means over polarisations. The film is free-standing and has that mean ε, and the sunlight is AM1.5G. The sphere is far smaller than the wavelength, and a value for a range is a mean over photon energy.", "The lowest plasmon is taken as the first energy at which ε₁ rises through zero with an ε₂ under 2, or under 5 if that zero is sharp. The strongest peak of energy loss can lie far higher. Over 8 eV ε₁ often grazes zero, so the plasmon can be many eV wide, and another zero could have counted. Its energy hasn't been tested against measurement."], "caution": "The crystal's structure or ground state is in some doubt; see the notes after the results.", "structure": {"cell": {"a": 4.136, "b": 6.959, "c": 13.501}, "sites": [["Y", "2a", 0, 0, 0], ["Y", "4j", 0.5, 0, 0.376], ["Pt", "8l", 0, 0.2979, 0.3278], ["Si", "4h", 0, 0.1823, 0.5], ["Si", "4i", 0, 0, 0.222]], "relaxed_in": "r²SCAN", "starting_structure": "a guess, made by putting other elements into a known structure and scaling its cell"}, "values": {"unscreened_plasma_energy_of_free_electrons_eV": 3.02, "least_unscreened_plasma_energy_over_polarisations_eV": 2.22, "polarisation_of_plasmon_and_onset": "along a", "lowest_plasmon_eV": 17.59, "interband_onset_eV": null, "reflectance_percent": {"450 nm": 44, "550 nm": 49, "633 nm": 48, "650 nm": 48}, "permittivity_at_633_nm": {"ε1": 13, "ε2": 19}, "interband_ε2": {"0.5 eV": 19, "0.75 eV": 16, "1 eV": 13, "1.25 eV": 10, "1.5 eV": 12, "2 eV": 20, "3 eV": 14, "5 eV": 9.5}, "colour_CIELAB": {"L*": 75, "a*": 0, "b*": 5, "C*": 5}, "sunlight_absorbed_by_an_opaque_piece_percent": 54, "daylight_through_a_10_nm_film_percent": 24, "width_of_hyperbolic_range_eV": 0.0, "absorption_of_a_small_sphere_in_water_um2_per_um3": {"400 to 700 nm": 12, "700 to 1350 nm": 4.4}, "mean_interband_ε2_from_800_to_2500_nm": 13}, "ground_state": {"method": "r²SCAN", "program": "dft", "energy_above_hull_meV_per_atom": 66, "magnetic_order": "none"}, "notes_on_the_results": {"notes": ["The free electrons' plasma energy is 3.02 eV (3.6 along a, 2.2 along b and 3.1 along c). The plasmon is given for light polarised along a, where the crystal conducts best. That polarisation's ε₁ first rises through zero at 0.89 eV, but with an ε₂ of 15 that is too damped to count as a plasmon. The lowest zero that is sharp, or has little loss, is the plasmon at 17.59 eV.", "Up to 8 eV, the mean ε₂ of the transitions between bands has a local peak of 20 at 2.1 eV. For light polarised along a, the ε₂ of the transitions between bands is already over 1 at 0.3 eV, the lowest energy that is looked at, so no onset is given. A clear window, in which it stays under 1 just above the plasmon, is looked for only where the plasmon lies under 5 eV.", "The absorption of a small sphere of it in water has no strong, clear peak between 0.5 and 5 eV, but rises to 47 μm² per μm³ by 5 eV. The sphere's plasmon needs ε₁ near −3.5 and a small ε₂.", "From 4.15 eV to 6.39 eV, ε₁ is negative for one polarisation and positive for another, and that is the widest of several such stretches. But to count as hyperbolic it has to be larger in size than ε₂ in both, and no such range is 0.05 eV wide. Within that stretch it comes nearest at 5.04 eV, where ε is 1.3 + 9.2i along a, 1.7 + 9.7i along b and −1.5 + 9.6i along c.", "The remaining notes are on the crystal's structure and ground state.", "Another structure of this formula, one from Alexandria in space group Immm too but with its atoms arranged differently, lies 51 meV per atom below the crystal."]}, "run_times": {"this_property": ["r²SCAN single point with independent-particle optics (11 atoms, 432 k-points, 154 bands, k·p interpolation between the k-points): 3.5 min on 4 vCPUs (Intel Xeon)."]}}